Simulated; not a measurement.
{"material": "amorphous SiO₂/largely crystalline HfO₂ with an oxide layer of 50% Be and 50% Ce", "family": "dipole layers between amorphous silica and largely crystalline hafnia", "design": {"dopant": "Be", "codopant": "Ce", "share": 50}, "added_cations_1e14_per_cm2": {"Be": 3.63, "Ce": 3.63}, "method": "Learned potentials made this structure. NEP89 quenched the two films, and PET-MAD relaxed them, and then, with every mass set to 25 u, melted the middle of the stack at 5000 K, held it at 3200 K for 4.5 ps, cooled it to 1400 K in 9 ps and then to 100 K, and relaxed it. r²SCAN at 500 eV (PAW, Γ point, dipole correction) then relaxed it for up to 12 steps, towards 0.12 eV/Å. Atoms tagged 0 stayed where the potentials put them, and those tagged 2 moved as one body. The undoped stacks' and crystalline oxides' values were calculated beforehand in the DFT code, with the same PAW files. A threshold shift is the vacuum step of a blank, which is the same stack with a layer of HfO₂, less this stack's.", "check_against_measurements": "This method missed its check: for six elements, differences between mean shifts were 0.32 V off, where 0.25 was allowed and predicting no change gives 0.44. That supports a large change's direction, and not its size. The other quantities are unchecked. No measured shift was compared for Be. No measured shift was compared for Ce.", "limits": "There is no silicon channel, gate metal or fixed charge, and the layer was put at the interface by hand. The potentials have no explicit long-range electrostatics. PET-MAD's energies favour large dipoles more than r²SCAN's do, so it probably exaggerates differences between layers. The slab's free faces can set its gap. The melt's height is fixed by an assumed volume for each oxide, which the added thickness mostly repeats.", "note": "This is one small glass. Its step scatters from glass to glass by 0.6 to 1.2 V, depending on the layer, so only the mean of many is a prediction. A state's shares are as the DFT code divides it among the atoms, and another division would give other shares.", "zero_of_the_shifts": "The blank only adds HfO₂ to HfO₂, which should shift nothing, yet its vacuum step lies 0.26 ± 0.05 V from that of the stack with no layer, for an unknown cause. So the zero of these shifts is unsure by about that much, and those from the blank were mostly more negative than the measured ones.", "threshold_shift_of_all_cells_V": {"mean": -0.338, "standard_error": 0.061, "cells": 125, "mean_from_the_stack_with_no_layer": -0.088}, "r2SCAN": {"vacuum_step_hafnia_less_silica_eV": -1.801, "slab_gap_eV": 1.253, "highest_filled_state_shares": {"Si": 0.03, "O": 0.92, "Hf": 0.0, "Be": 0.01, "Ce": 0.04}, "lowest_empty_state_shares": {"Si": 0.0, "O": 0.03, "Hf": 0.0, "Be": 0.0, "Ce": 0.97}, "threshold_shift_V": -0.221, "largest_force_left_eV_per_angstrom": 0.601, "dopants": {"Be": {"effective_coordination_number": 3.54, "oxygen_bond_angstrom": 1.597, "share_of_its_oxygens_on_Si": 0.31, "share_of_its_oxygens_on_Hf": 0.46}, "Ce": {"effective_coordination_number": 3.76, "oxygen_bond_angstrom": 2.152, "share_of_its_oxygens_on_Si": 0.71, "share_of_its_oxygens_on_Hf": 0.07}}, "Si_O_Si_bridges": 38, "oxygens_on_one_Si": 20, "O_O_bonds": 0}, "structure_from_the_learned_potentials": {"cell_angstrom": [10.5, 10.5, 29.0], "elements": "Si O Si O Si O Si Si O O O Si O Si O O O Si O O O O Si O Si O O O O Si O O O O O O Si Si Si Si Si O O O O O Si O O O O O O O O O Si O O O Si Si O O O Si O Si O O Si Si O O Hf Hf O O Hf O Hf O O O O Hf Hf O Hf O Hf O O Hf O O O O O Hf O Hf O O O O Hf O O O O Hf O O Hf O O Hf Hf O O Hf O Hf Hf O Hf O O O Hf O O O Hf O O O O O O Hf Hf O Be Ce O O O O O Be O O Ce Be O Ce O O O Be Ce O", "tags": "01010000111111011111110110011001001011101000011110000010000101001101001012122112212112211222111221112121111122121111221112221212122122122212122211111111111111111111", "positions_angstrom": [[3.743, 9.258, 7.478], [6.056, 7.86, 16.799], [0.996, 9.025, 6.636], [3.696, 1.459, 11.119], [5.669, 6.847, 7.644], [3.729, 0.395, 7.691], [1.188, 6.043, 6.317], [9.689, 3.949, 6.086], [8.346, 8.282, 10.432], [7.304, 10.066, 12.217], [8.756, 3.788, 12.979], [8.71, 1.545, 9.485], [1.384, 7.87, 10.698], [1.539, 4.264, 11.152], [6.398, 7.084, 9.069], [4.112, 6.33, 17.592], [7.844, 3.417, 17.842], [5.789, 6.391, 17.273], [0.291, 4.802, 10.192], [9.059, 0.362, 10.496], [5.913, 5.289, 16.078], [5.274, 3.541, 11.099], [3.985, 4.706, 6.438], [9.754, 1.137, 13.723], [5.032, 2.176, 14.776], [5.349, 4.508, 5.512], [6.988, 3.467, 7.346], [8.494, 2.893, 10.307], [0.811, 1.059, 16.181], [10.188, 5.199, 8.751], [9.614, 4.097, 7.713], [1.584, 0.478, 12.664], [8.946, 6.193, 9.036], [3.477, 3.138, 6.677], [2.121, 5.635, 11.851], [4.702, 2.614, 8.758], [5.123, 5.17, 14.678], [10.081, 1.701, 15.284], [4.098, 2.807, 10.284], [4.295, 1.884, 7.374], [6.858, 6.698, 12.682], [2.595, 9.152, 6.329], [4.532, 5.652, 7.689], [8.241, 4.316, 5.38], [0.747, 9.041, 8.247], [2.71, 3.658, 10.199], [8.542, 9.62, 11.31], [8.046, 7.524, 13.376], [5.909, 9.939, 15.348], [8.18, 1.117, 6.342], [0.695, 7.567, 5.97], [9.844, 1.242, 8.351], [0.072, 10.287, 6.148], [0.232, 5.026, 5.499], [1.817, 10.43, 10.148], [2.716, 5.594, 5.913], [6.854, 4.629, 6.195], [5.634, 1.477, 6.562], [7.288, 1.22, 8.753], [5.52, 7.476, 12.246], [9.772, 1.103, 6.7], [0.207, 10.402, 13.23], [5.046, 8.304, 7.141], [3.22, 8.6, 8.871], [7.509, 5.987, 11.283], [7.764, 6.861, 9.903], [6.85, 6.189, 6.704], [1.73, 8.929, 9.534], [0.929, 5.877, 7.928], [10.278, 2.436, 5.902], [2.687, 0.254, 11.477], [7.044, 1.832, 7.257], [0.114, 5.371, 13.865], [3.212, 2.975, 21.607], [7.068, 1.699, 17.253], [1.964, 6.467, 23.194], [6.067, 4.721, 23.617], [3.734, 1.199, 14.719], [2.993, 0.284, 16.264], [0.817, 4.718, 23.62], [1.964, 2.969, 23.193], [4.506, 1.262, 19.95], [8.462, 2.968, 21.608], [7.178, 8.37, 19.686], [1.769, 9.714, 18.251], [9.876, 8.217, 22.089], [7.214, 2.969, 23.194], [4.403, 4.589, 19.962], [3.192, 2.787, 19.502], [0.819, 8.218, 23.614], [4.626, 8.221, 22.089], [5.741, 9.971, 21.804], [3.862, 6.232, 14.657], [2.607, 6.851, 16.216], [4.364, 10.023, 17.572], [0.819, 1.22, 23.616], [8.461, 6.472, 21.607], [9.747, 1.168, 19.947], [8.616, 1.39, 15.945], [3.433, 10.094, 19.413], [3.26, 4.723, 23.566], [8.173, 6.702, 19.52], [0.49, 6.466, 21.804], [1.719, 6.862, 18.398], [4.037, 8.191, 19.913], [2.733, 8.86, 15.605], [8.166, 10.042, 19.382], [9.765, 8.222, 19.922], [0.492, 2.97, 21.803], [3.21, 9.968, 21.606], [1.91, 1.241, 19.971], [9.876, 4.717, 22.09], [6.264, 5.376, 13.494], [6.616, 5.92, 18.568], [0.678, 1.064, 18.367], [7.059, 10.179, 17.626], [8.511, 1.223, 23.565], [1.963, 9.968, 23.191], [0.198, 8.281, 18.024], [1.979, 4.539, 19.373], [7.316, 1.435, 19.338], [9.877, 1.22, 22.09], [6.068, 1.219, 23.619], [7.212, 6.47, 23.192], [8.741, 2.927, 19.485], [3.261, 8.219, 23.564], [3.342, 6.248, 19.52], [3.26, 1.221, 23.559], [2.724, 1.801, 17.734], [8.508, 4.72, 23.562], [4.626, 4.721, 22.09], [9.512, 4.829, 19.928], [8.512, 8.22, 23.566], [8.46, 9.971, 21.608], [0.423, 4.995, 18.223], [5.74, 2.97, 21.805], [3.211, 6.47, 21.607], [6.069, 8.222, 23.616], [1.57, 7.687, 13.597], [0.488, 9.968, 21.804], [9.71, 10.044, 17.98], [4.628, 1.219, 22.088], [7.214, 9.97, 23.195], [5.74, 6.472, 21.802], [5.83, 9.382, 16.956], [7.512, 10.048, 14.336], [1.369, 5.116, 16.365], [10.476, 3.231, 14.934], [4.542, 3.696, 14.402], [0.715, 7.67, 16.17], [5.422, 2.206, 16.362], [0.553, 4.639, 15.154], [9.901, 9.353, 12.23], [0.882, 3.339, 12.254], [3.374, 7.409, 12.264], [10.306, 3.742, 13.296], [3.532, 9.452, 11.934], [7.162, 3.268, 12.06], [0.175, 9.578, 14.59], [6.313, 1.809, 13.836], [10.459, 3.005, 18.21], [1.216, 8.564, 14.95], [10.472, 6.873, 12.464], [9.53, 6.538, 17.966]]}, "structure_after_r2SCAN": {"cell_angstrom": [10.5, 10.5, 29.0], "elements": "Si O Si O Si O Si Si O O O Si O Si O O O Si O O O O Si O Si O O O O Si O O O O O O Si Si Si Si Si O O O O O Si O O O O O O O O O Si O O O Si Si O O O Si O Si O O Si Si O O Hf Hf O O Hf O Hf O O O O Hf Hf O Hf O Hf O O Hf O O O O O Hf O Hf O O O O Hf O O O O Hf O O Hf O O Hf Hf O O Hf O Hf Hf O Hf O O O Hf O O O Hf O O O O O O Hf Hf O Be Ce O O O O O Be O O Ce Be O Ce O O O Be Ce O", "tags": "01010000111111011111110110011001001011101000011110000010000101001101001012122112212112211222111221112121111122121111221112221212122122122212122211111111111111111111", "positions_angstrom": [[3.743, 9.258, 7.478], [6.678, 7.794, 16.714], [0.996, 9.025, 6.636], [3.804, 1.429, 11.091], [5.669, 6.847, 7.644], [3.729, 0.395, 7.691], [1.188, 6.043, 6.317], [9.689, 3.949, 6.086], [8.331, 8.253, 10.498], [7.569, 9.854, 12.556], [8.984, 3.838, 12.964], [8.712, 1.51, 9.475], [1.367, 7.842, 10.676], [1.654, 4.301, 11.096], [6.398, 7.084, 9.069], [4.642, 6.345, 17.57], [8.226, 3.394, 17.982], [6.314, 6.356, 17.252], [0.359, 4.831, 10.182], [8.879, 0.348, 10.555], [6.393, 5.207, 16.091], [5.372, 3.528, 11.127], [3.985, 4.706, 6.438], [10.012, 1.014, 13.828], [5.349, 2.148, 14.803], [5.349, 4.508, 5.512], [6.988, 3.467, 7.346], [8.598, 2.901, 10.252], [1.132, 0.982, 16.137], [10.188, 5.199, 8.751], [9.614, 4.097, 7.713], [1.838, 0.365, 12.718], [8.946, 6.193, 9.036], [3.477, 3.138, 6.677], [2.313, 5.659, 11.768], [4.702, 2.614, 8.758], [5.541, 5.126, 14.728], [10.42, 1.694, 15.318], [4.187, 2.809, 10.299], [4.295, 1.884, 7.374], [7.189, 6.624, 12.667], [2.595, 9.152, 6.329], [4.532, 5.652, 7.689], [8.241, 4.316, 5.38], [0.747, 9.041, 8.247], [2.801, 3.653, 10.159], [8.655, 9.545, 11.415], [8.611, 7.178, 13.159], [5.906, 9.95, 15.444], [8.18, 1.117, 6.342], [0.695, 7.567, 5.97], [9.844, 1.242, 8.351], [0.072, 10.287, 6.148], [0.232, 5.026, 5.499], [1.854, 10.403, 10.185], [2.716, 5.594, 5.913], [6.854, 4.629, 6.195], [5.634, 1.477, 6.562], [7.288, 1.22, 8.753], [5.894, 7.559, 12.51], [9.772, 1.103, 6.7], [0.437, 10.298, 13.233], [5.046, 8.304, 7.141], [3.22, 8.6, 8.871], [7.455, 5.887, 11.182], [7.771, 6.852, 9.892], [6.85, 6.189, 6.704], [1.738, 8.918, 9.534], [0.929, 5.877, 7.928], [10.278, 2.436, 5.902], [2.842, 0.195, 11.442], [7.044, 1.832, 7.257], [0.489, 5.354, 13.901], [3.75, 2.849, 21.591], [7.419, 1.718, 17.374], [2.501, 6.341, 23.177], [6.605, 4.596, 23.601], [4.062, 1.211, 14.603], [3.81, 0.134, 16.256], [1.355, 4.592, 23.604], [2.502, 2.844, 23.177], [5.013, 1.143, 19.93], [9.0, 2.843, 21.592], [7.721, 8.285, 19.592], [2.272, 9.565, 18.277], [10.413, 8.091, 22.073], [7.752, 2.844, 23.178], [4.93, 4.471, 19.937], [3.691, 2.642, 19.476], [1.357, 8.092, 23.598], [5.164, 8.095, 22.073], [6.279, 9.845, 21.788], [4.301, 6.188, 14.693], [3.059, 6.776, 16.231], [4.951, 9.814, 17.738], [1.357, 1.094, 23.6], [8.999, 6.347, 21.591], [10.276, 1.025, 19.907], [8.928, 1.493, 16.006], [3.898, 9.958, 19.461], [3.798, 4.597, 23.55], [8.7, 6.591, 19.507], [1.027, 6.34, 21.788], [2.237, 6.736, 18.371], [4.541, 8.054, 19.937], [3.177, 8.816, 15.627], [8.709, 9.945, 19.338], [10.283, 8.107, 19.914], [1.03, 2.844, 21.787], [3.748, 9.843, 21.59], [2.401, 1.158, 19.932], [10.414, 4.592, 22.074], [6.61, 5.33, 13.508], [7.108, 5.876, 18.564], [1.192, 0.925, 18.266], [7.599, 10.164, 17.455], [9.049, 1.097, 23.549], [2.5, 9.842, 23.175], [0.71, 8.16, 18.024], [2.512, 4.408, 19.321], [7.829, 1.298, 19.362], [10.414, 1.094, 22.074], [6.606, 1.094, 23.603], [7.75, 6.345, 23.176], [9.285, 2.811, 19.498], [3.799, 8.094, 23.548], [3.877, 6.12, 19.5], [3.798, 1.096, 23.543], [3.231, 1.589, 17.676], [9.046, 4.595, 23.546], [5.164, 4.595, 22.074], [10.055, 4.705, 19.92], [9.049, 8.094, 23.55], [8.998, 9.845, 21.592], [0.94, 4.866, 18.2], [6.278, 2.844, 21.789], [3.749, 6.344, 21.591], [6.607, 8.097, 23.6], [2.115, 7.632, 13.595], [1.025, 9.843, 21.788], [10.213, 9.91, 17.923], [5.166, 1.094, 22.072], [7.752, 9.844, 23.178], [6.278, 6.346, 21.786], [6.319, 9.279, 17.013], [7.665, 10.289, 14.603], [1.852, 5.019, 16.33], [10.813, 3.204, 14.915], [4.925, 3.669, 14.463], [1.186, 7.589, 16.152], [5.704, 2.028, 16.419], [0.986, 4.57, 15.13], [10.138, 9.382, 12.118], [1.044, 3.362, 12.215], [3.736, 7.344, 12.216], [10.532, 3.794, 13.303], [3.726, 9.37, 11.751], [7.378, 3.329, 11.988], [0.455, 9.298, 14.472], [6.687, 1.766, 13.941], [10.938, 2.892, 18.17], [1.667, 8.509, 14.937], [10.784, 6.927, 12.555], [10.049, 6.407, 17.965]]}, "run_times": ["melt and quench of 2 cells with the learned potential PET-MAD, 64 runs (164 atoms): 2,115 to 5,025 s each on 4 vCPUs (AMD EPYC, Intel Xeon).", "r²SCAN relaxation, 128 runs (164 atoms): 393 to 2,494 s each on 16 vCPUs (AMD EPYC, Intel Xeon).", "HSE06 single point, 4 runs (164 atoms): 397 to 763 s each on 16 vCPUs (AMD EPYC)."]}